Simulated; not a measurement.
{"formula": "KThCl5", "space_group": "C2/c", "property": "relaxed structure and formation energy", "method": {"name": "r²SCAN+rVV10", "program": "our DFT code"}, "notes": ["The values with spin–orbit coupling rest on a further run, with no atom moved. All the others leave it out. In our tests on ThN and ThTe, the coupling raised the formation energy by 0.01 eV per atom in our DFT code, but by 0.06 and 0.03 in VASP.", "The hull is built from a list of measured and predicted phases of these elements, in the same method. Most of those were relaxed by a learned potential and then loosely by DFT, which in a few left the potential's cell as it was.", "In our tests the cohesive energies of Th to Cm missed by up to 1 eV per atom.", "A label such as Cl1 counts that element's sites, in the structure's order.", "The formation energy is relative to bcc K, fcc Th and Cl₂ molecules.", "Thorium has no stable isotope, so this crystal is radioactive.", "The gap of a halide in r²SCAN+rVV10 is typically 25 to 35% too narrow, by our tests.", "With spin–orbit coupling a gap in r²SCAN+rVV10 is usually too narrow, so it needn't be nearer the real one than the gap without."], "caution": "Some of these results are doubtful; see the notes after them.", "values": {"formation_energy_eV_per_atom": -2.43, "energy_above_hull_meV_per_atom": 117, "cohesive_energy_eV_per_atom": 4.41, "band_gap_eV": 4.85, "gap_is_direct": false, "least_direct_gap_eV": 4.88, "density_g_per_cm3": 3.22, "volume_Å3_per_atom": 33.01, "magnetic_order": "none", "formation_energy_with_spin_orbit_eV_per_atom": -2.43, "band_gap_with_spin_orbit_eV": 4.75, "least_direct_gap_with_spin_orbit_eV": 4.76, "dimensions_of_bonding": 3, "is_polar": false, "nearest_neighbours_Å": {"Th–Cl": 2.63, "K–Cl": 3.12}, "neighbours": {"K": "7 Cl (4 at 3.12, 1 at 3.29 and 2 at 3.51 Å)", "Th": "6 Cl (2 at 2.63, 2 at 2.66 and 2 at 2.79 Å) [ThCl₆ octahedron, angles 86 to 94°]", "Cl1": "2 Th at 2.79 Å (157° apart) and 1 K at 3.29 Å", "Cl2": "1 Th at 2.66 Å and 2 K at 3.12 and 3.51 Å", "Cl3": "1 Th at 2.63 Å and 1 K at 3.12 Å"}, "lowest_mixture_of_other_formulas": [{"formula": "K2ThCl6", "space_group": "P3", "share_of_atoms": 0.643, "formation_energy_eV_per_atom": -2.512, "structure_is_from": "our own calculations"}, {"formula": "ThCl4", "space_group": "I4_1/a", "share_of_atoms": 0.357, "formation_energy_eV_per_atom": -2.589, "structure_is_from": "the Materials Project"}], "energy_above_that_mixture_meV_per_atom": 109}, "structure": {"cell": {"a": 11.619, "b": 7.928, "c": 10.946, "beta": 113.57}, "sites": [["K", "4e", 0, 0.4852, 0.25], ["Th", "4a", 0, 0, 0], ["Cl", "4e", 0, 0.0699, 0.25], ["Cl", "8f", 0.0976, 0.306, 1.0139], ["Cl", "8f", 0.2218, 0.1378, 0.6283]], "relaxed_in": "r²SCAN+rVV10", "before_relaxation": {"source": "a calculated one from the Alexandria database", "space_group": "C2/c", "cell": {"a": 12.687, "b": 8.948, "c": 10.919, "beta": 115.03}, "sites": [["K", "4e", 0, 0.4625, 0.25], ["Th", "4a", 0, 0, 0], ["Cl", "4e", 0, 0.0727, 0.25], ["Cl", "8f", 0.0363, 0.291, 0.9818], ["Cl", "8f", 0.2256, 0.0497, 0.6194]]}}, "notes_on_the_results": {"notes": ["DFT reaches this structure both by itself and after a learned potential has taken the relaxation's first steps. No distortion of lower symmetry was looked for, except any that an order of spins or orbitals brings, so the crystal may be unstable against one.", "The crystal's relaxation moved far from the starting structure.", "Through its 6 Cl, Th shares corners with 2 Th (Th–Cl–Th 157°). That count leaves out K.", "The crystal lies 117 meV per atom above another structure of this formula, one from our own calculations in space group C2/c too but with its atoms arranged differently. That structure has a formation energy of −2.548 eV per atom and 26.5 Å³ per atom, and is listed with 14 atoms in its primitive cell. On its own mesh of k-points, that structure's gap is 4.2 eV in r²SCAN+rVV10.", "No moments survive from a start with parallel spins.", "The band gap is indirect, from the zone-boundary point k = (0.5, 0.5, 0) to Γ. The least direct gap lies at the zone-boundary point k = (0.5, 0.5, 0). Here k is in the reciprocal axes of the conventional cell."], "on_the_method": {"known_error": "On compounds with a large volume per atom in our tests, it missed measured formation enthalpies by 0.06 eV per atom and volumes by 1.7% on average. Its competing phases and elements may have used any of our builds. Put on one zero, their energies agreed within 0.13 meV per atom in nine of ten, but about one magnetic run in fifty ended in another state."}}, "run_times": {"relaxation_and_ground_state": ["The learned potential PET-MAD, first guess at the structure, which DFT may not use (14 atoms): 17 s on 4 vCPUs (AMD EPYC).", "Our DFT code, r²SCAN+rVV10 single point, 3 runs (14 atoms): from 11 s (16 k-points) to 26 s (18 k-points, spin-polarised) on 4 vCPUs (Intel Xeon), summing to 62 s.", "Our DFT code, r²SCAN+rVV10 single point (14 atoms, 96 k-points): 11 s on 16 vCPUs (Intel Xeon).", "Our DFT code, r²SCAN+rVV10 relaxation, 4 runs (14 atoms): from 5 s (16 k-points, 2 steps) to 19 s (18 k-points, 10 steps) on 16 vCPUs (Intel Xeon), summing to 45 s.", "Our DFT code, r²SCAN+rVV10 single point with band energies, 2 runs (14 atoms, 30 k-points): 17 s (bands at 37 k-points) and 18 s (bands at 52 k-points) on 16 vCPUs (Intel Xeon).", "Our DFT code, r²SCAN+rVV10+SOC single point with band energies, 2 runs (14 atoms, 16 k-points): 16 s (bands at 11 k-points) and 21 s (with a search for the band edges over many further k-points) on 16 vCPUs (Intel Xeon).", "Together these used 39 vCPU-minutes."]}}